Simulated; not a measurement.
{"formula": "Cu2CdSiS4", "space_group": "Pmn2_1", "property": "dielectric response", "method": {"name": "r²SCAN perturbation theory, at 0 K", "program": "dft", "known_error": "In our tests against measurements, in r²SCAN, electronic permittivities over 5, in transition metals' compounds, were typically 16% too high (12 crystals), and static ones under 20 in those compounds were 13% off (10, mostly measured at room temperature)."}, "notes": ["In our tests on crystals that have gaps under 1.5 eV and no Pb or Bi, the electronic permittivity was up to 40% off.", "Our six compounds of Cu had electronic permittivities 15 to 38% too high.", "The indices and the reflectance, at normal incidence, hold well below the gap and above the vibrations, and the polarisability is by Clausius and Mossotti's relation. A single permittivity is a mean over directions, and the single index and the reflectance follow from the mean electronic permittivity. The principal indices are listed lowest first, and the birefringence is their spread.", "Tensors have x along a and y in the plane of a and b, and a Born tensor is that of the atom at its site's listed position, with a row for each direction of the field. An element's sites are numbered in the structure's order.", "The listed frequencies are harmonic, at Γ and transverse, with each degenerate set given once. Stability away from Γ wasn't calculated.", "The static permittivity is for a cell that keeps its shape, so it leaves out any part from a piezoelectric strain.", "The remaining notes are on the crystal's structure and ground state.", "r²SCAN puts Cu's and Ag's filled d levels too high, so such a compound's gap is typically 0.6 to 1.1 eV too narrow, and can close."], "structure": {"cell": {"a": 7.61, "b": 6.439, "c": 6.241}, "sites": [["Cu", "4b", 0.2485, 0.1752, 0], ["Cd", "2a", 0, 0.3469, 0.4969], ["Si", "2a", 0, 0.6809, 0.9934], ["S", "2a", 0, 0.3589, 0.9041], ["S", "2a", 0, 0.7086, 0.3359], ["S", "4b", 0.2238, 0.8405, 0.8653]], "relaxed_in": "r²SCAN", "starting_structure": "a calculated one from the Materials Project"}, "values": {"static_permittivity": 9.22, "electronic_permittivity": 6.74, "ionic_permittivity": 2.48, "refractive_index": 2.6, "principal_refractive_indices": [2.57, 2.579, 2.639], "birefringence": 0.069, "reflectance_below_the_gap": 0.197, "electronic_polarisability_Å3_per_formula_unit": 24.0, "static_permittivity_tensor": [[9.7, 0, 0], [0, 8.53, 0], [0, 0, 9.43]], "electronic_permittivity_tensor": [[6.6, 0, 0], [0, 6.65, 0], [0, 0, 6.96]], "born_charges_e": [{"site": "Cu", "mean": 0.67, "tensor": [[0.66, -0.09, -0.07], [0, 0.67, -0.02], [0.06, 0.06, 0.69]]}, {"site": "Cd", "mean": 2.29, "tensor": [[2.45, 0, 0], [0, 2.06, 0.07], [0, -0.16, 2.37]]}, {"site": "Si", "mean": 2.89, "tensor": [[2.82, 0, 0], [0, 2.82, -0.15], [0, 0.07, 3.04]]}, {"site": "S1", "mean": -1.67, "tensor": [[-0.94, 0, 0], [0, -2.17, -0.49], [0, -0.48, -1.91]]}, {"site": "S2", "mean": -1.64, "tensor": [[-0.92, 0, 0], [0, -1.47, 0.2], [0, 0.28, -2.52]]}, {"site": "S3", "mean": -1.61, "tensor": [[-2.37, -0.28, 0.22], [-0.19, -1.28, 0.26], [0.21, 0.24, -1.18]]}], "infrared_active_frequencies_cm-1": [61, 62, 71, 77, 80, 85, 102, 107, 113, 115, 128, 165, 176, 183, 188, 211, 247, 253, 257, 272, 278, 284, 287, 298, 299, 301, 309, 312, 380, 385, 487, 488, 497, 503, 518], "permittivity_that_each_adds": [0.29, 0.0, 0.0, 0.07, 0.0, 0.03, 0.07, 0.0, 0.0, 0.0, 0.0, 0.26, 0.33, 0.05, 0.17, 0.0, 0.03, 0.0, 0.05, 0.01, 0.06, 0.07, 0.02, 0.07, 0.1, 0.04, 0.04, 0.01, 0.01, 0.0, 0.24, 0.2, 0.05, 0.08, 0.12], "other_optical_frequencies_cm-1": [52, 59, 84, 100, 191, 236, 253, 285, 303, 496], "highest_polar_longitudinal_frequency_cm-1": 537}, "ground_state": {"method": "r²SCAN", "program": "dft", "energy_above_hull_meV_per_atom": 0, "magnetic_order": "none"}, "notes_on_the_results": {"notes": ["Of the 2.48 that the ions add to the mean permittivity, 0.33 comes from the vibration at 176 cm⁻¹ (kinetic energy 41% S, 26% Cu, 18% Si and 15% Cd), 0.29 from that at 61 cm⁻¹ (47% Cd, 39% Cu and 15% S) and 0.26 from that at 165 cm⁻¹ (42% S, 34% Cu and 18% Si). The polar vibrations' mean frequency, weighted by what each adds and taken over inverse squares, is 134 cm⁻¹.", "The lowest optical vibration's kinetic energy is 75% Cd and 18% S, and the highest one's 61% Si and 39% S."]}, "run_times": {"this_property": ["r²SCAN DFPT Γ-point phonons, permittivity and Born charges with their ground state (16 atoms, 72 k-points, 576-point k-mesh for the field's response in a reduced basis): 9.7 min on 16 vCPUs (AMD EPYC)."]}}